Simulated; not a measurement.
{"formula": "MgNb2O6", "space_group": "P2_1/c", "property": "band gap", "method": {"name": "HSE06, without phonons or spin–orbit coupling, but for the values that name the coupling", "program": "dft"}, "structure": {"cell": {"a": 5.229, "b": 4.779, "c": 9.949, "beta": 120.06}, "sites": [["Mg", "2a", 0, 0, 0], ["Nb", "4e", 0.3192, 0.0474, 0.8144], ["O", "4e", 0.0032, 0.2289, 0.1767], ["O", "4e", 0.3361, 0.1897, 0.9974], ["O", "4e", 0.3528, 0.7415, 0.6801]], "relaxed_in": "r²SCAN", "starting_structure": "a calculated one from the Alexandria database"}, "values": {"band_gap_eV": 4.5, "gap_type": "direct", "valence_top_at": "Γ", "conduction_bottom_at": "Γ", "least_direct_gap_eV": 4.5, "band_gap_with_spin_orbit_eV": 4.49}, "measured": ["Measured on MgNb2O6 (Pbcn): optical gap 4.2 eV (single crystal, 15 K, optical absorption edge)."], "ground_state": {"method": "r²SCAN", "program": "dft", "energy_above_hull_meV_per_atom": 81, "band_gap_eV": 3.46, "magnetic_order": "none"}, "notes_on_the_results": {"notes": ["The gap with spin–orbit coupling is HSE06's, less the 0.01 eV that the coupling takes from the gap in r²SCAN on this structure.", "The remaining notes are on the crystal's structure and ground state.", "The crystal lies 81 meV per atom above another structure of this formula, a measured one (COD 9012222) in space group Pbcn."], "on_the_method": {"known_error": "In our tests on 35 oxides of early transition metals to which it gave over 4 eV, HSE06's gap was always wider than the measured one, mostly an edge of absorption, by 1.0 eV on average."}}, "run_times": {"this_property": ["HSE06 single point with band energies (18 atoms, 24 k-points, bands at 4 k-points): 14 s on 16 vCPUs (AMD EPYC).", "r²SCAN+SOC single point with band energies (18 atoms, 48 k-points, with a search for the band edges over many further k-points): 16 s on 16 vCPUs (AMD EPYC).", "Together these used 8.0 vCPU-minutes.", "Of these, the runs added for a study of the band edges with spin–orbit coupling (methods run: r²SCAN+SOC) used 4.3 vCPU-minutes.", "A calculation may also rest on runs that weren't added for it."]}}